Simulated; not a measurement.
{"formula": "Rb2CdP2S6", "space_group": "P2_1/c", "property": "electric field gradients and quadrupole couplings", "method": {"name": "r²SCAN+rVV10", "program": "dft", "known_error": "In our tests on 74 crystals, 83 quadrupole couplings of various elements lay typically 10% from the measured ones, and within 25% four times in five, though small ones can be far off."}, "notes": ["The gradients are for atoms at rest. Vzz is the tensor's principal value of largest size. A coupling is the size of eQVzz/h, for the isotope's tabulated quadrupole moment Q (Stone, IAEA, INDC(NDS)-0833, 2021). A site's number counts its element's sites in the structure's order.", "The remaining notes are on the crystal's structure and ground state.", "The gap in r²SCAN+rVV10 is typically 20 to 30% too narrow, by our tests."], "caution": "Some of these results are doubtful; see the notes after them.", "structure": {"cell": {"a": 6.314, "b": 12.21, "c": 9.057, "beta": 124.93}, "sites": [["Rb", "4e", 0.2883, 0.1757, 0.519], ["Cd", "2a", 0, 0, 0], ["P", "4e", 0.3463, 0.5414, 0.3707], ["S", "4e", 0.054, 0.0687, 0.7385], ["S", "4e", 0.2335, 0.6733, 0.4456], ["S", "4e", 0.4777, 0.0769, 0.2523]], "relaxed_in": "r²SCAN+rVV10", "starting_structure": "a guess, made by putting other elements into another crystal's structure, and relaxing or resizing it with learned potentials"}, "values": {"sites": {"Rb": {"Vzz_1e21_V_per_m2": -2.62, "asymmetry": 0.94, "Vzz_axis": "at 33° to its shortest bond (to S)", "isotope": "87Rb", "quadrupole_coupling_size_MHz": 8.45, "highest_NQR_line_MHz": 4.81}, "Cd": {"Vzz_1e21_V_per_m2": 4.02, "asymmetry": 0.23}, "P": {"Vzz_1e21_V_per_m2": -0.88, "asymmetry": 0.14}, "S1": {"Vzz_1e21_V_per_m2": 17.5, "asymmetry": 0.38, "isotope": "33S", "quadrupole_coupling_size_MHz": 29.3, "highest_NQR_line_MHz": 15.0}, "S2": {"Vzz_1e21_V_per_m2": 17.6, "asymmetry": 0.34, "isotope": "33S", "quadrupole_coupling_size_MHz": 29.5, "highest_NQR_line_MHz": 15.0}, "S3": {"Vzz_1e21_V_per_m2": 17.7, "asymmetry": 0.43, "isotope": "33S", "quadrupole_coupling_size_MHz": 29.7, "highest_NQR_line_MHz": 15.3}}}, "ground_state": {"method": "r²SCAN+rVV10", "program": "dft", "energy_above_hull_meV_per_atom": 0, "magnetic_order": "none"}, "notes_on_the_results": {"notes": ["Where the asymmetry is near 1, Vzz's sign and axis say little."]}, "run_times": {"this_property": ["r²SCAN+rVV10 single point with electric field gradients (22 atoms, 84 k-points): 28 s on 16 vCPUs (Intel Xeon)."]}}